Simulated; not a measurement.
{"formula": "Na3Sb", "space_group": "P6_3/mmc", "property": "relaxed structure and ground state", "method": {"name": "BLYP", "program": "dft", "in_general": "The crystal is relaxed with density functional theory in a plane-wave PAW code, using BLYP, a GGA functional, with spin. DFT starts from a learned potential's guess (PET-MAD or PET-OMat) where that lies near the starting structure, and from the starting structure too where the guess goes far. A few collinear magnetic orders are tried wherever a moment survives, and the relaxation keeps the starting symmetry unless such an order lowers it. All this is at 0 K, for perfectly ordered crystals, without zero-point energy, spin–orbit coupling, a Hubbard U or long-range dispersion forces."}, "structure": {"cell": {"a": 5.417, "c": 9.637}, "sites": [["Na", "2b", 0, 0, 0.25], ["Na", "4f", "1/3", "2/3", 0.5822], ["Sb", "2c", "1/3", "2/3", 0.25]], "relaxed_in": "BLYP", "starting_structure": "a measured one from the Crystallography Open Database", "before_relaxation": {"space_group": "P6_3/mmc", "cell": {"a": 5.355, "c": 9.496}, "sites": [["Na", "2b", 0, 0, 0.25], ["Na", "4f", "1/3", "2/3", 0.583], ["Sb", "2c", "1/3", "2/3", 0.25]]}}, "values": {"volume_Å3_per_atom": 30.61, "density_g_per_cm3": 2.59, "formation_energy_eV_per_atom": -0.537, "band_gap_eV": 0.45, "least_direct_gap_eV": 0.45, "magnetic_order": "none"}, "measured": ["Measured at an unlisted temperature: a = 5.355 Å and c = 9.496 Å (Zeitschrift für Physikalische Chemie, Abteilung B: Chemie der Elementarprozesse, Aufbau der Materie 37, 323, 1937; COD 1010292). Cells that old were often given in kX units, and so may be 0.2% too short. The relaxed volume is 3.9% larger. In the measured cell, the relaxed fractional coordinates put every atom within 0.01 Å of its measured place."], "notes_on_the_results": {"notes": ["Relaxed Na₃Sb: space group P6_3/mmc, 8 atoms in the primitive cell, 30.61 Å³ per atom, 2.59 g/cm³", "Neighbours: Na1 has 3 Sb at 3.13 Å and 6 Na at 3.52 Å. Na2 has 4 Sb (1 at 3.20 and 3 at 3.52 Å) and 7 Na (1 at 3.23, 3 at 3.51 and 3 at 3.52 Å). Sb has 11 Na (3 at 3.13, 2 at 3.20 and 6 at 3.52 Å).", "Formation energy: −0.537 eV per atom, from bcc Na (space group Im-3m) and rhombohedral Sb (space group R-3m).", "Magnetism: no moments survive from a start with parallel spins.", "Band gap (BLYP): 0.45 eV, direct, at Γ."]}, "run_times": {"this_calculation": ["BLYP single point, 2 runs (8 atoms): 5 s (196 k-points) and 6 s (75 k-points, spin-polarised) on 4 vCPUs (Intel Xeon).", "BLYP relaxation (8 atoms, 108 k-points, 6 steps): 8 s on 4 vCPUs (Intel Xeon).", "BLYP single point with band energies, 2 runs (8 atoms, 144 k-points): 6 s (bands at 3 k-points) and 8 s (bands at 64 k-points) on 4 vCPUs (Intel Xeon).", "Together these used 2.2 vCPU-minutes."]}}